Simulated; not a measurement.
{"formula": "YNiAl5", "space_group": "P4/mmm", "property": "Bader charges", "method": {"name": "r²SCAN, with Bader's analysis of the density", "program": "our DFT code", "known_error": "In our tests on over 100 crystals, our DFT code's and VASP's mean charges of an element differed by 0.01 e in the median, and by about 0.3 e at most, in perchlorates, where our DFT code's match a calculation with all the electrons."}, "notes": ["Sites are numbered by element in the order of the structure's list, and are given only where an element's atoms differ by 0.05 e or more.", "A Bader charge is not an oxidation state: in a salt it's usually smaller, and in an alloy it also counts how the atoms share the space.", "Our own script averages the atoms' charges, and gives any maximum of the density on a bond between two like atoms of a non-metal or metalloid to those atoms.", "Electrons between the atoms, as in an electride, count as an atom's unless the density has a maximum there."], "values": {"mean_charges_e": {"Y": 1.27, "Ni": -3.46, "Al": 0.44}, "charges_of_unlike_sites_e": {"Al1": -0.44, "Al2": 0.66}, "mean_basin_volumes_Å3": {"Y": 15.2, "Ni": 28.7, "Al": 15.2}}, "structure": {"cell": {"a": 4.2, "c": 6.808}, "sites": [["Y", "1a", 0, 0, 0], ["Ni", "1b", 0, 0, 0.5], ["Al", "1c", 0.5, 0.5, 0], ["Al", "4i", 0, 0.5, 0.3083]], "relaxed_in": "r²SCAN", "starting_structure": "a calculated one from the Open Quantum Materials Database"}, "ground_state": {"method": "r²SCAN", "program": "our DFT code", "energy_above_hull_meV_per_atom": 42, "magnetic_order": "none"}, "run_times": {"this_property": ["Our DFT code, r²SCAN single point with Bader charges (7 atoms, 720 k-points): 18 s on 4 vCPUs (AMD EPYC)."]}}